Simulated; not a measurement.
{"material": "HfO2 with La on 3.12% of the cation sites and F on 1.56% of the anion sites, stress-free", "series": ["Fluorite oxides with 1 La on cation sites and 1 F on anion sites, in a cell of 32 formula units, stress-free: the host changes", "HfO2 with 1 X on cation sites and 1 F on anion sites, in a cell of 32 formula units, stress-free: the element X changes", "HfO2 with 1 La on cation sites and 1 X on anion sites, in a cell of 32 formula units, stress-free: the element X changes", "HfO2 with n La on cation sites and n F on anion sites, in a cell of 32 formula units, stress-free: the number n changes"], "method": "Plane-wave PAW DFT in our DFT code, with static nuclei, in a neutral periodic cell of 32 formula units, Hf31LaO63F. Structures were searched with the learned potential PET-MAD, which also proposed the steps, and relaxed on r²SCAN+rVV10's forces at the k-point (¼, ¼, ¼). Values in r²SCAN, PBEsol and LDA are each relaxed again in that functional, on its own lattice, and HSE06's are single points on the r²SCAN+rVV10 structures. Energies, gaps and charges are taken on four k-points that include Γ, after a search for lower electronic states, which also tries spin in the main method, and in the others if the gap is narrow. A gap is between the last filled and the first empty level there, a defect's included. The smooth cutoff is centred at 570 eV, or 510 eV in HSE06. The cell's edges are free and its angles held. The polar phase's long axis is a, its polar and spacer layers alternate along b, and its polar axis is c. Space groups are those of the pure oxides. The starting state was tested for a plateau by relaxing its atoms further, towards 0.001 eV/Å, and then its cell if they moved, and any fall of over 0.5 meV per formula unit was kept. The reversed states and any minimum on a route weren't tested so. The cations are in one fixed quasi-random arrangement. Coordinations are Hoppe's effective ones, with their weighted bond lengths. The dopants' and vacancies' sites aren't searched again in the reversed state, so it can differ in energy. Uniform reversal is a climbing elastic band on which the rows of anions along c are held in step, as is the ions' net shift along a and b. The atoms are otherwise free. A barrier is its top over the starting state. That top wasn't tested for a second unstable direction, so a lower way may lie beside it. The polarisation is half the charge that a reversal moves along c, by Berry phases. Those phases, and the images' and the reversed state's energies, are at (¼, ¼, ¼). The steepest slope is the field along c at which the band's own path would run downhill throughout. Nothing is relaxed in a field, so it only estimates the intrinsic coercive field. Real films switch by nuclei and moving walls, at lower fields. The free path holds no atoms, and its barrier depends on the cell's size. It was searched with PET-MAD, on which its way between the saddles rests. The other methods have only the saddle that is highest in the main one.", "known_errors": ["The checks against measurements give mean differences, for r²SCAN+rVV10 unless another method is named. Our marks were set beforehand. A value's is in brackets, and changes between compositions or stresses have to be within 50% of their size, with 80% going the right way.", "The polarisation by the tetragonal route, against spontaneous ones inferred from Y-doped HfO2 films: 12% off on 3 values (mark 20%). This met our marks.", "That polarisation, against √3 times the remanent one of (111) HfO2 films with Ce, Y or Zr: 2.1 times as large on 5 values (mark 20%); the changes are 46% off; 2 of 2 go the right way. This missed our marks. A remanent value counts only the part of a film that is polar and switches.", "The steepest slope of a uniform reversal's energy against its polarisation, on the route where it's least, against the coercive fields along c of (111) HfO2 films with Ce, Y or Zr: 7.7 times as large on 5 values (mark 50%). This missed our marks. Films switch by nuclei and moving walls.", "Barriers have no measured values. Other dopants weren't checked, nor the effects of vacancies or strain.", "VASP's r²SCAN+rVV10 differs by 4% on 22 barriers (of 74 meV per formula unit on average).", "In undoped crystals, on 24 barriers (of 106 meV per formula unit on average), the differences from the RPA are 5% for r²SCAN+rVV10, 7% for r²SCAN, 5% for PBEsol, 9% for LDA and 12% for HSE06.", "The free path is searched twice, the second time harder, and the lower sound one is kept. ", "Our DFT code warns that the Berry phases' mesh is coarse, but 2×2×4 k-points changed 15 polarisations by 0.3% at most.", "Another quasi-random arrangement of the dopants changed 48 uniform barriers by 11% on average, and 37 meV per formula unit at most."], "starting_state": {"r²SCAN+rVV10": {"a_b_c_A": [5.245, 5.044, 5.067], "volume_per_cation_site_A3": 33.51, "by_element": {"La": {"coordination": 6.8, "bond_A": 2.355, "bader_charge_e": 2.16}, "Hf": {"coordination": 6.8, "bond_A": 2.133, "bader_charge_e": 2.73}, "O": {"coordination": 3.4, "bond_A": 2.135, "bader_charge_e": -1.37}, "F": {"coordination": 2.6, "bond_A": 2.199, "bader_charge_e": -0.81}}, "mean_anion_shifts_from_fluorite_A": {"tetragonal_along_a": 0.349, "polar_along_c": 0.286, "antipolar_along_c": 0.286}}, "gap_eV": {"r²SCAN+rVV10": 4.86, "HSE06": 6.02}}, "uniform_reversal": {"by the tetragonal structure": {"motion": "The threefold oxygens go back through their fluorite sites, and the same layers end polar.", "barrier_meV_per_formula_unit": {"r²SCAN+rVV10": 85.9, "r²SCAN": 84.2, "PBEsol": 81.5, "LDA": 77.9, "HSE06": 78.7}, "polarisation_uC_per_cm2": {"r²SCAN+rVV10": 52.3, "r²SCAN": 50.3, "PBEsol": 52.5, "LDA": 54.9}, "steepest_slope_as_a_field_there_and_back_MV_per_cm": {"r²SCAN+rVV10": [21.3, 19.2], "r²SCAN": [19.7, 19.0], "PBEsol": [20.8, 19.3], "LDA": [21.2, 17.9]}, "reversed_state's_energy_meV_per_formula_unit": {"r²SCAN+rVV10": 8.5, "r²SCAN": 7.8, "PBEsol": 7.9, "LDA": 9.1}, "r²SCAN+rVV10": {"tetragonal_minimum": "a distorted one, in which only 52% of the Hf and Zr that could have eight bonds keep them", "anions'_mean_travel_against_the_cations_A": 0.57, "effective_charge_of_an_anion_over_that_travel_e": -1.92, "images": {"charge_switched_uC_per_cm2": [0.0, 6.5, 13.6, 22.7, 34.4, 45.0, 53.8, 61.3, 69.4, 81.4, 90.3, 97.5, 104.6], "energy_meV_per_formula_unit": [0.0, 12.7, 43.0, 74.5, 85.9, 81.0, 76.0, 81.2, 85.2, 75.4, 48.0, 20.3, 8.5], "largest_force_left_eV_per_A": 0.04}}, "top": {"r²SCAN+rVV10": {"a_b_c_A": [5.23, 5.071, 5.085], "volume_per_cation_site_A3": 33.71, "by_element": {"La": {"coordination": 7.7, "bond_A": 2.394, "bader_charge_e": 2.17}, "Hf": {"coordination": 6.3, "bond_A": 2.124, "bader_charge_e": 2.73}, "O": {"coordination": 3.2, "bond_A": 2.128, "bader_charge_e": -1.37}, "F": {"coordination": 2.7, "bond_A": 2.204, "bader_charge_e": -0.81}}, "mean_anion_shifts_from_fluorite_A": {"tetragonal_along_a": 0.298, "polar_along_c": 0.095, "antipolar_along_c": 0.079}}, "gap_eV": {"r²SCAN+rVV10": 5.11, "HSE06": 6.29}}}, "with the layers changing roles": {"motion": "The spacer layers turn polar as the polar ones turn into spacers. Halfway is the Pbcn structure, or the tetragonal one where the antipolar shift vanishes.", "barrier_meV_per_formula_unit": {"r²SCAN+rVV10": 88.6, "r²SCAN": 61.7, "PBEsol": 86.3, "HSE06": 49.5}, "HSE06_along_the_band": {"about": "The r²SCAN+rVV10 top is image 8, where the start is 0. HSE06 was run on each inner image whose r²SCAN+rVV10 energy over the start is positive and exceeds 80% of HSE06's at that top, and its highest counts as its top. Its own path wasn't relaxed.", "energy_by_image_meV_per_formula_unit": {"2": 31.6, "3": 44.6, "4": 40.1, "5": 16.1, "6": -2.4, "7": 19.0, "8": 45.1, "9": 49.5, "10": 39.2}}, "another_way": "In r²SCAN+rVV10 this band keeps an antipolar shift halfway, as the Pbcn structure does. A second band to the same state, begun by the tetragonal structure, has a barrier of 87.2 meV per formula unit.", "polarisation_uC_per_cm2": {"r²SCAN+rVV10": 52.1, "r²SCAN": 50.3, "PBEsol": 52.4, "LDA": 54.9}, "steepest_slope_as_a_field_there_and_back_MV_per_cm": {"r²SCAN+rVV10": [16.0, 14.6], "r²SCAN": [16.9, 15.3], "PBEsol": [15.5, 14.1], "LDA": [20.5, 19.0]}, "reversed_state's_energy_meV_per_formula_unit": {"r²SCAN+rVV10": 13.5, "r²SCAN": 13.0, "PBEsol": 13.9, "LDA": 14.9}, "antipolar_shift_near_halfway_A": {"r²SCAN+rVV10": 0.4, "r²SCAN": 0.41, "PBEsol": 0.4, "LDA": 0.38}, "r²SCAN+rVV10": {"anions'_mean_travel_against_the_cations_A": 0.565, "effective_charge_of_an_anion_over_that_travel_e": -1.93, "images": {"charge_switched_uC_per_cm2": [0.0, 9.8, 20.9, 30.8, 38.8, 47.2, 52.4, 57.9, 67.4, 75.0, 84.1, 94.5, 104.2], "energy_meV_per_formula_unit": [0.0, 16.2, 52.5, 78.4, 86.0, 76.4, 67.7, 78.3, 88.7, 81.8, 59.8, 28.4, 13.5], "largest_force_left_eV_per_A": 0.03}}, "top": {"r²SCAN+rVV10": {"a_b_c_A": [5.525, 5.014, 5.139], "volume_per_cation_site_A3": 35.59, "by_element": {"La": {"coordination": 6.4, "bond_A": 2.367, "bader_charge_e": 2.17}, "Hf": {"coordination": 5.8, "bond_A": 2.088, "bader_charge_e": 2.74}, "O": {"coordination": 2.9, "bond_A": 2.091, "bader_charge_e": -1.37}, "F": {"coordination": 2.5, "bond_A": 2.191, "bader_charge_e": -0.81}}, "mean_anion_shifts_from_fluorite_A": {"tetragonal_along_a": 0.477, "polar_along_c": -0.089, "antipolar_along_c": 0.314}}, "gap_eV": {"r²SCAN+rVV10": 5.43, "HSE06": 6.62}}}, "across the cation planes": {"motion": "The threefold oxygens go on through a plane of cations, by the Pbcm structure. That moves charge the opposite way to the other two routes.", "barrier_meV_per_formula_unit": {"r²SCAN+rVV10": 159.0, "r²SCAN": 171.3, "PBEsol": 161.5, "LDA": 159.5, "HSE06": 188.5}, "polarisation_uC_per_cm2": {"r²SCAN+rVV10": 66.8, "r²SCAN": 67.9, "PBEsol": 66.5, "LDA": 66.2}, "steepest_slope_as_a_field_there_and_back_MV_per_cm": {"r²SCAN+rVV10": [16.9, 16.9], "r²SCAN": [17.7, 17.7], "PBEsol": [17.3, 17.3], "LDA": [17.7, 17.7]}, "reversed_state's_energy_meV_per_formula_unit": {"r²SCAN+rVV10": -0.1, "r²SCAN": -0.1, "PBEsol": -0.1, "LDA": -0.1}, "r²SCAN+rVV10": {"anions'_mean_travel_against_the_cations_A": 0.695, "effective_charge_of_an_anion_over_that_travel_e": -2.01, "images": {"charge_switched_uC_per_cm2": [0.0, 7.6, 17.6, 31.2, 47.9, 66.7, 85.6, 102.3, 115.9, 125.9, 133.5], "energy_meV_per_formula_unit": [0.0, 9.5, 39.2, 87.1, 136.6, 158.8, 136.4, 86.7, 38.9, 9.4, -0.1], "largest_force_left_eV_per_A": 0.04}}, "top": {"r²SCAN+rVV10": {"a_b_c_A": [5.274, 4.995, 4.976], "volume_per_cation_site_A3": 32.78, "by_element": {"La": {"coordination": 6.9, "bond_A": 2.374, "bader_charge_e": 2.15}, "Hf": {"coordination": 6.1, "bond_A": 2.112, "bader_charge_e": 2.72}, "O": {"coordination": 3.1, "bond_A": 2.104, "bader_charge_e": -1.36}, "F": {"coordination": 1.8, "bond_A": 2.163, "bader_charge_e": -0.81}}, "mean_anion_shifts_from_fluorite_A": {"tetragonal_along_a": 0.368, "polar_along_c": 0.622, "antipolar_along_c": 0.622}}, "gap_eV": {"r²SCAN+rVV10": 4.75, "HSE06": 5.77}}}}, "easiest_uniform_route": {"r²SCAN+rVV10": "by the tetragonal structure or with the layers changing roles (within 2 meV)", "r²SCAN": "with the layers changing roles", "note": "r²SCAN+rVV10 counts the second band with the layers changing roles. The other methods have only the first bands."}, "lowest_free_path_found": {"search": "PET-MAD relaxed 14 paths, towards 3 reversed states. The one that was kept, by its r²SCAN+rVV10 top, began as the route across the cation planes, taken by single rows of oxygen. It has 4 high summits in PET-MAD, of which r²SCAN+rVV10 refined 1.", "barrier_meV_per_formula_unit": {"r²SCAN+rVV10": 60.7, "r²SCAN": 64.3, "PBEsol": 59.5, "LDA": 60.1}, "PET-MAD": {"deepest_well_on_the_way_under_both_polar_states_meV_per_formula_unit": 12}, "r²SCAN+rVV10": {"barrier_eV_per_cell": 1.94, "barrier_over_the_lowest_uniform_one": 0.71, "rows_of_oxygen_at_the_top": {"under a fifth of the way": 0, "on their way": 3, "over four fifths of the way": 5}}, "top": {"r²SCAN+rVV10": {"a_b_c_A": [5.242, 5.016, 5.066], "volume_per_cation_site_A3": 33.3, "by_element": {"La": {"coordination": 6.8, "bond_A": 2.352, "bader_charge_e": 2.16}, "Hf": {"coordination": 6.7, "bond_A": 2.131, "bader_charge_e": 2.73}, "O": {"coordination": 3.3, "bond_A": 2.13, "bader_charge_e": -1.36}, "F": {"coordination": 2.6, "bond_A": 2.222, "bader_charge_e": -0.81}}, "mean_anion_shifts_from_fluorite_A": {"tetragonal_along_a": 0.318, "polar_along_c": 0.821, "antipolar_along_c": 0.815}}, "gap_eV": {"r²SCAN+rVV10": 4.92, "HSE06": 6.08}}}, "changes": {"from": "HfO2, stress-free", "the barrier to uniform reversal by the tetragonal structure, in meV per formula unit": {"r²SCAN+rVV10": 0.3, "r²SCAN": -0.4, "PBEsol": 1.7, "LDA": -1.0, "HSE06": -1.5, "methods_agree_on_the_sign": "too close to tell"}, "the barrier to uniform reversal with the layers changing roles, in meV per formula unit": {"r²SCAN": -3.8, "PBEsol": -4.0, "LDA": -4.0, "HSE06": -2.5, "methods_agree_on_the_sign": "yes"}, "the barrier to uniform reversal across the cation planes, in meV per formula unit": {"r²SCAN+rVV10": -8.7, "r²SCAN": -10.7, "PBEsol": -9.0, "LDA": -6.7, "HSE06": -11.6, "methods_agree_on_the_sign": "yes"}, "the barrier on the lowest free path found, in meV per formula unit": {"r²SCAN+rVV10": -0.2, "PBEsol": -0.5, "LDA": 0.4, "HSE06": -1.7, "methods_agree_on_the_sign": "too close to tell"}, "the polarisation that reverses by the tetragonal structure, in μC/cm²": {"r²SCAN+rVV10": -1.6, "r²SCAN": -1.9, "PBEsol": -1.9, "LDA": -2.0, "methods_agree_on_the_sign": "yes"}, "the polarisation that reverses across the cation planes, in μC/cm²": {"r²SCAN+rVV10": -1.4, "r²SCAN": -1.4, "PBEsol": -1.2, "LDA": -1.2, "methods_agree_on_the_sign": "yes"}}, "r²SCAN+rVV10_structure_at_the_top_by_the_tetragonal_structure": {"cell_A": [[10.46, 0.0, 0.0], [0.0, 10.141, 0.0], [0.0, 0.0, 10.17]], "fractional_positions": {"La": "0.0015 0.0063 0.0247", "Hf": "0.0042 0.0014 0.5171; 0.0054 0.2619 0.2617; 0.9944 0.2549 0.7599; 0.0110 0.5135 0.0027; 0.0027 0.5074 0.5000; 0.9881 0.7459 0.2606; 0.9799 0.7460 0.7529; 0.2479 0.0000 0.2688; 0.2431 0.0155 0.7532; 0.2547 0.2537 0.0066; 0.2496 0.2574 0.5080; 0.2483 0.5041 0.2544; 0.2398 0.5126 0.7479; 0.2769 0.7318 0.0094; 0.2644 0.7481 0.5064; 0.4989 0.9964 0.0151; 0.4975 0.0010 0.5195; 0.4901 0.2422 0.2676; 0.4990 0.2385 0.7718; 0.5137 0.4950 0.0099; 0.5065 0.4928 0.5199; 0.5023 0.7486 0.2622; 0.5024 0.7468 0.7600; 0.7430 0.0047 0.2663; 0.7541 0.0011 0.7725; 0.7524 0.2511 0.0286; 0.7535 0.2363 0.5209; 0.7365 0.4914 0.2703; 0.7467 0.4963 0.7637; 0.7524 0.7486 0.0109; 0.7499 0.7465 0.5094", "O": "0.1571 0.1429 0.1482; 0.0931 0.1358 0.3900; 0.1475 0.1390 0.6314; 0.1162 0.1502 0.8788; 0.0948 0.3923 0.1445; 0.1527 0.3881 0.3932; 0.0887 0.3941 0.6473; 0.1697 0.4046 0.9022; 0.1555 0.6301 0.1291; 0.1042 0.6335 0.3797; 0.1416 0.6422 0.6273; 0.1090 0.6520 0.8807; 0.1014 0.8864 0.1922; 0.1690 0.9046 0.4394; 0.0820 0.9050 0.6900; 0.3995 0.1077 0.1535; 0.3488 0.1246 0.4003; 0.3951 0.1179 0.6501; 0.3529 0.1079 0.8998; 0.3446 0.3623 0.1540; 0.4035 0.3708 0.4007; 0.3403 0.3711 0.6497; 0.4169 0.3504 0.9122; 0.4056 0.6188 0.1273; 0.3520 0.6287 0.3720; 0.3962 0.6244 0.6276; 0.3624 0.6061 0.8775; 0.3460 0.8609 0.1535; 0.4092 0.8710 0.3980; 0.3425 0.8681 0.6566; 0.4139 0.8506 0.9068; 0.6416 0.1279 0.1480; 0.5977 0.1243 0.3984; 0.6452 0.1229 0.6504; 0.6019 0.1272 0.9012; 0.5938 0.3760 0.1584; 0.6545 0.3751 0.4135; 0.5884 0.3800 0.6651; 0.6644 0.3853 0.9112; 0.6541 0.6217 0.1400; 0.5980 0.6196 0.3899; 0.6483 0.6212 0.6384; 0.6067 0.6274 0.8894; 0.5984 0.8709 0.1333; 0.6553 0.8663 0.3801; 0.5933 0.8672 0.6283; 0.6496 0.8760 0.8835; 0.8831 0.1402 0.1660; 0.8427 0.0956 0.4146; 0.8994 0.1176 0.6518; 0.8457 0.1326 0.8957; 0.8467 0.3850 0.1467; 0.9029 0.3596 0.4033; 0.8380 0.3600 0.6533; 0.9156 0.3745 0.8973; 0.9059 0.6396 0.1160; 0.8510 0.6145 0.3775; 0.8927 0.6167 0.6259; 0.8545 0.6207 0.8774; 0.8411 0.8717 0.1567; 0.9153 0.8511 0.4150; 0.8370 0.8651 0.6482; 0.8913 0.8626 0.8923", "F": "0.1831 0.8961 0.9227"}}, "run_times": ["tighter r²SCAN+rVV10 relaxations of the phases in our DFT code, 5 runs (96 atoms): 54 to 244 s each on 8 vCPUs (AMD EPYC, Intel Xeon).", "one route's r²SCAN+rVV10 relaxations and elastic bands in our DFT code, with starts and steps from PET-MAD, 5 runs (96 atoms): 732 to 3,897 s each on 8 vCPUs (Intel Xeon).", "a search for paths with PET-MAD, and its r²SCAN+rVV10 saddles in our DFT code, 2 runs (96 atoms): 2,919 to 3,196 s each on 16 vCPUs (Intel Xeon).", "r²SCAN+rVV10 single points in our DFT code, with a search for lower electronic states and Bader charges (96 atoms): 2,876 s on 8 vCPUs (Intel Xeon).", "the phases, bands and saddle relaxed again in r²SCAN, in our DFT code, with steps from PET-MAD (96 atoms): 2,582 s on 8 vCPUs (AMD EPYC).", "tighter r²SCAN relaxations of the phases in our DFT code (96 atoms): 449 s on 8 vCPUs (Intel Xeon).", "r²SCAN single points in our DFT code, with a search for lower electronic states (96 atoms): 1,615 s on 8 vCPUs (Intel Xeon).", "the phases, bands and saddle relaxed again in PBEsol, in our DFT code, with steps from PET-MAD (96 atoms): 2,119 s on 8 vCPUs (Intel Xeon).", "tighter PBEsol relaxations of the phases in our DFT code (96 atoms): 421 s on 8 vCPUs (Intel Xeon).", "PBEsol single points in our DFT code, with a search for lower electronic states (96 atoms): 429 s on 8 vCPUs (Intel Xeon).", "the phases, bands and saddle relaxed again in LDA, in our DFT code, with steps from PET-MAD (96 atoms): 1,974 s on 8 vCPUs (Intel Xeon).", "tighter LDA relaxations of the phases in our DFT code (96 atoms): 278 s on 8 vCPUs (AMD EPYC).", "LDA single points in our DFT code, with a search for lower electronic states (96 atoms): 320 s on 8 vCPUs (Intel Xeon).", "HSE06 single points in our DFT code, with a search for lower electronic states, 2 runs (96 atoms): 85 to 94 s each on one H100.", "r²SCAN+rVV10 single points in our DFT code, with a search for lower electronic states and Berry phases (96 atoms): 9,638 s on 8 vCPUs (Intel Xeon).", "r²SCAN single points in our DFT code, with a search for lower electronic states and Berry phases (96 atoms): 3,498 s on 8 vCPUs (Intel Xeon).", "PBEsol single points in our DFT code, with a search for lower electronic states and Berry phases (96 atoms): 1,843 s on 8 vCPUs (Intel Xeon).", "LDA single points in our DFT code, with a search for lower electronic states and Berry phases (96 atoms): 996 s on 8 vCPUs (Intel Xeon).", "r²SCAN+rVV10 single points in our DFT code, with a search for lower electronic states (96 atoms): 508 s on 8 vCPUs (Intel Xeon)."]}